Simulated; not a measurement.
{"formula": "Ca2Cu4Ga5", "space_group": "Immm", "property": "Bader charges", "method": {"name": "r²SCAN, with Bader's analysis of the density", "program": "our DFT code", "known_error": "In our tests on over 100 crystals, our DFT code's and VASP's mean charges of an element differed by 0.01 e in the median, and by about 0.3 e at most, in perchlorates, where our DFT code's match a calculation with all the electrons."}, "notes": ["Sites are numbered by element in the order of the structure's list, and are given only where an element's atoms differ by 0.05 e or more.", "A Bader charge is not an oxidation state: in a salt it's usually smaller, and in an alloy it also counts how the atoms share the space.", "Our own script averages the atoms' charges, and gives any maximum of the density on a bond between two like atoms of a non-metal or metalloid to those atoms.", "Electrons between the atoms, as in an electride, count as an atom's unless the density has a maximum there."], "structure": {"cell": {"a": 5.143, "b": 9.08, "c": 8.2}, "sites": [["Ca", "4i", 0, 0, 0.2413], ["Cu", "8l", 0, 0.3247, 0.2549], ["Ga", "2b", 0, 0.5, 0.5], ["Ga", "8n", 0.2475, 0.269, 0]], "relaxed_in": "r²SCAN", "starting_structure": "a calculated one from the Alexandria database"}, "values": {"mean_charges_e": {"Ca": 1.37, "Cu": -0.37, "Ga": -0.25}, "charges_of_unlike_sites_e": {"Ga1": -0.45, "Ga2": -0.2}, "mean_basin_volumes_Å3": {"Ca": 13.7, "Cu": 16.5, "Ga": 19.6}}, "ground_state": {"method": "r²SCAN", "program": "our DFT code", "energy_above_hull_meV_per_atom": 87, "magnetic_order": "none"}, "run_times": {"this_property": ["Our DFT code, r²SCAN single point with Bader charges (11 atoms, 500 k-points): 82 s on 4 vCPUs (Intel Xeon)."]}}